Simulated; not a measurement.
{"title": "The residual resistivity of MoSi2 (C11b) with N between the sites, 5.8 for each 100 of all its sites", "composition, at.%": {"Mo": 31.5, "Si": 63.0, "N": 5.5}, "the perfect crystal": "MoSi2 (C11b), I4/mmm (139)", "series": ["The residual resistivity of MoSi2 (C11b) with N between the sites", "The residual resistivity of MoSi2 (C11b) with defects, about 6 for each 100 of all the crystal's sites", "The residual resistivity of conductors with N between the sites, about 6 for each 100 of all the crystal's sites"], "method": "The Kubo–Greenwood formula, summed by our own script on the levels and velocities of plane-wave PAW DFT in VASP 6.6.1, in r²SCAN, PBEsol and LDA, all on structures that PBEsol relaxed at 520 eV on 2×2×2 k-points. Each method has one self-consistent run on each cell, on 8 other inequivalent k-points, at 400 eV, with a Gaussian smearing of 0.1 eV and the PBE PAW datasets N, Si and Mo. The runs have no spin, and no moments were tried. A periodic cell conducts perfectly by itself, so each one's conductivity, as a mean over directions, was summed with an added scattering rate η of 0.1 to 0.5 eV (a Lorentzian's half width), and fitted to 1/(ρ + aη) + cη. The result is the cells' mean ρ, and the extrapolation is our own. The atoms are at rest, so it leaves out phonons, as well as grain boundaries, surfaces, spin–orbit coupling and localisation beyond the cell.", "structures found by": "Three supercells of different shapes each had 63 Mo and 126 Si sites. In each, 11 N atoms were put at random, but at least 2.45 Å apart, on images of one place. That place is the lowest that the learned potential PET-MAD found for a lone one, by relaxing it from 8 holes and points between neighbours. Each cell was shaken and relaxed on PET-MAD, and PBEsol then relaxed its atoms and its cell. The disorder is frozen in, and wasn't annealed. We didn't calculate whether the crystal would hold so much, or would hold it in this form, so a real film may instead have other defects, clusters or a second phase.", "our tests": "We compared about 680 of our results with about 3 defects for each 100 sites, in PBEsol, with the dilute limit by another method and program, which they needn't match exactly. In hosts with ample carriers, about 530 defects with no spin gave a median of 0.99 times that limit, with four fifths between 0.78 and 1.22 times, and all between 0.3 and 2.5. Another 70 weak scatterers, whose limit is under 5 µΩ·cm, gave 0.8 to 2.3 times, and 34 that were run with spin 0.2 to 1.9. In semimetals and other hosts with few carriers, 46 gave 0.1 to 3.3 times. That leaves out the cases that we call unresolved and ten whose guests lay in another place, and no larger amount was compared. The functionals share these errors, so their spread is no bound on them.", "lab check": "This method narrowly passed its lab check on crystals. r²SCAN (or PBEsol, for three with moments) was off by a factor of 1.32 on average, where our limit for passing is 1.35, against the measured residual resistivities of 21 crystals with 2 to 26% of vacancies or solutes. It gave 0.6 to 1.3 times the measured value, but 3.5 times for one nitride whose perfect crystal is unstable. It put in the right order all ten pairs that differ only in amount, and whose measured values differ by over 20%. None had interstitials or exchanged atoms, and none was of NiAl, TiN, Ru, Mo, Rh or Ir.", "doubts": ["Some of these results are doubtful; see the notes after them."], "results": {"r²SCAN": {"the residual resistivity, in µΩ·cm": 480, "the same from each cell alone, µΩ·cm": [491, 505, 444], "the same from η of 0.2 to 0.6 eV, µΩ·cm": 604, "the same for the perfect crystal, which should give zero, µΩ·cm": 3.7, "states at the Fermi level, per eV and atom": 0.093, "the perfect crystal's states there": 0.068}, "PBEsol": {"the residual resistivity, in µΩ·cm": 433, "the same from each cell alone, µΩ·cm": [438, 451, 412], "the same from η of 0.2 to 0.6 eV, µΩ·cm": 546, "the same for the perfect crystal, which should give zero, µΩ·cm": 3.2, "states at the Fermi level, per eV and atom": 0.11, "the perfect crystal's states there": 0.081}, "LDA": {"the residual resistivity, in µΩ·cm": 428, "the same from each cell alone, µΩ·cm": [434, 440, 411], "the same from η of 0.2 to 0.6 eV, µΩ·cm": 538, "the same for the perfect crystal, which should give zero, µΩ·cm": 3.1, "states at the Fermi level, per eV and atom": 0.11, "the perfect crystal's states there": 0.082}}, "the methods' range, as % of their mean": 12, "the resistivity over the number of defects for each 100 of all the sites, µΩ·cm": {"r²SCAN": 82, "PBEsol": 74, "LDA": 74}, "each element's rough share of the states at the Fermi level within the atoms' spheres, in r²SCAN, %": {"Mo": 85, "Si": 12, "N": 3}, "the relaxed cells, in PBEsol": {"density, g/cm³": 6.2, "the perfect crystal's density, g/cm³": 6.35, "swelling over the perfect crystal with as many sites, % by volume (unsure by 0.5 points or more)": 4.0, "a guest's mean number of host atoms within 1.25 times its distance from the second nearest": {"Si": 2.5, "Mo": 1.9}, "the largest principal strain of any cell against the perfect crystal, at equal volumes, % (unsure by up to 2 points)": 1.6, "rms move of the atoms from their sites, Å": 0.13, "shortest and typical distance from an atom of the first element to the nearest of the second, Å": {"N–N": [2.46, 3.36], "N–Mo": [2.0, 2.05], "N–Si": [1.69, 1.77], "Mo–Mo": [2.91, 3.14], "Mo–Si": [2.32, 2.54], "Si–Si": [2.39, 2.58]}}, "the first cell": {"vectors, Å": [[-11.233, 4.84, 3.96], [6.44, 9.667, 7.999], [1.571, 8.072, -11.985]], "atoms, Å": [["N", -4.59, 9.71, -6.91], ["N", -3.22, 4.87, 3.14], ["N", -3.29, 11.03, -4.85], ["N", -3.21, 11.35, -0.95], ["N", -1.62, 12.63, 2.91], ["N", 1.15, 6.48, -6.75], ["N", -4.86, 9.57, 3.23], ["N", -3.29, 13.71, -4.39], ["N", -3.22, 8.97, -1.57], ["N", 4.84, 9.71, 4.83], ["N", -1.97, 9.63, -6.86], ["Si", 1.51, 8.11, -9.39], ["Si", 1.62, 8.24, -6.55], ["Si", -3.24, 3.24, 2.47], ["Si", -1.36, 11.39, -6.67], ["Si", -1.59, 4.86, -1.36], ["Si", -1.47, 4.87, 1.22], ["Si", 0.13, 6.43, -5.15], ["Si", 0.05, 6.44, -2.63], ["Si", 0.01, 3.23, 2.64], ["Si", 1.63, 11.31, -6.63], ["Si", 1.65, 4.85, -1.31], ["Si", 1.63, 4.85, 1.3], ["Si", -6.61, 12.94, -5.32], ["Si", -6.55, 12.95, -2.65], ["Si", -6.43, 6.44, 2.64], ["Si", -4.99, 14.45, -6.64], ["Si", -4.76, 8.03, -1.4], ["Si", -4.81, 7.98, 1.21], ["Si", -3.18, 9.39, -5.44], ["Si", -3.26, 9.94, -3.02], ["Si", -3.16, 12.57, -5.63], ["Si", -3.22, 12.91, -2.81], ["Si", -3.19, 6.55, 2.59], ["Si", -1.5, 14.47, -6.61], ["Si", -1.66, 8.05, -1.37], ["Si", -1.53, 8.07, 1.31], ["Si", 0.11, 9.68, -5.17], ["Si", 0.01, 9.62, -2.61], ["Si", 0.1, 12.94, -5.31], ["Si", 0.08, 12.94, -2.65], ["Si", 0.04, 6.47, 2.67], ["Si", 0.08, 6.46, 5.32], ["Si", 1.65, 8.08, -1.28], ["Si", 1.65, 8.07, 1.31], ["Si", 3.24, 9.72, -5.24], ["Si", 3.23, 9.72, -2.63], ["Si", 3.21, 12.91, -5.3], ["Si", 3.21, 12.91, -2.67], ["Si", 3.24, 6.41, 2.66], ["Si", 3.22, 6.42, 5.3], ["Si", -7.95, 11.29, -1.21], ["Si", -7.98, 11.33, 1.33], ["Si", -8.06, 8.09, 6.65], ["Si", -6.48, 16.17, -2.68], ["Si", -6.5, 9.66, 2.6], ["Si", -6.38, 9.63, 5.33], ["Si", -4.95, 11.34, -1.4], ["Si", -4.83, 11.43, 1.35], ["Si", -3.26, 16.09, -5.27], ["Si", -3.24, 16.1, -2.69], ["Si", -3.16, 9.62, 2.77], ["Si", -3.25, 9.58, 5.41], ["Si", -1.46, 11.33, -1.38], ["Si", -1.5, 11.31, 1.4], ["Si", 0.03, 16.12, -5.3], ["Si", 0.01, 16.15, -2.69], ["Si", 0.03, 9.66, 2.7], ["Si", 0.06, 9.63, 5.32], ["Si", 1.62, 11.3, -1.29], ["Si", 1.62, 11.28, 1.3], ["Si", 3.22, 16.09, -5.33], ["Si", 3.21, 16.12, -2.75], ["Si", 3.27, 9.69, 2.64], ["Si", 3.15, 9.67, 5.34], ["Si", 4.81, 11.33, -1.29], ["Si", 4.81, 11.35, 1.31], ["Si", 6.41, 16.0, -5.28], ["Si", 6.39, 16.13, -2.79], ["Si", -6.41, 12.95, 2.69], ["Si", -6.39, 12.91, 5.31], ["Si", -4.82, 14.53, -1.37], ["Si", -4.85, 14.62, 1.3], ["Si", -4.82, 17.72, -1.36], ["Si", -4.83, 17.74, 1.27], ["Si", -4.81, 11.24, 6.64], ["Si", -4.79, 11.25, 9.26], ["Si", -3.34, 13.06, 2.63], ["Si", -3.2, 12.91, 5.34], ["Si", -1.61, 14.52, -1.36], ["Si", -1.61, 14.66, 1.22], ["Si", -1.62, 17.72, -1.37], ["Si", -1.6, 17.73, 1.27], ["Si", -1.62, 11.23, 6.67], ["Si", -1.62, 11.27, 9.23], ["Si", 0.14, 12.97, 2.59], ["Si", -0.04, 12.87, 5.3], ["Si", 1.62, 14.54, -1.34], ["Si", 1.62, 14.58, 1.26], ["Si", 1.61, 17.7, -1.45], ["Si", 1.54, 17.59, 1.34], ["Si", 1.61, 11.32, 6.61], ["Si", 1.59, 11.3, 9.1], ["Si", 3.2, 12.95, 2.63], ["Si", 3.22, 12.93, 5.27], ["Si", 4.79, 14.49, -1.38], ["Si", 4.83, 14.55, 1.26], ["Si", 4.77, 17.73, -1.5], ["Si", -1.52, 7.85, -6.67], ["Si", 4.84, 11.41, 6.69], ["Si", -1.59, 1.64, 1.23], ["Si", 6.44, 12.94, 2.66], ["Si", 0.01, 3.25, -2.69], ["Si", -4.85, 14.54, 6.62], ["Si", -4.71, 14.51, 9.33], ["Si", -3.24, 16.16, 2.65], ["Si", -3.22, 16.13, 5.29], ["Si", -1.63, 20.93, -1.37], ["Si", -8.1, 11.3, -6.75], ["Si", -1.64, 14.52, 6.62], ["Si", -8.08, 4.85, 1.24], ["Si", -0.03, 16.11, 2.66], ["Si", -0.01, 16.1, 5.29], ["Si", -6.48, 3.28, 2.52], ["Si", -5.15, 11.4, -6.63], ["Si", -4.83, 4.85, -1.38], ["Si", -4.94, 4.84, 1.16], ["Si", -3.22, 6.45, -5.33], ["Si", -3.2, 6.44, -2.75], ["Si", -3.25, 19.31, 2.6], ["Si", -9.57, 9.54, -2.61], ["Si", -9.64, 6.49, 2.63], ["Si", -9.66, 6.46, 5.23], ["Si", -8.0, 8.05, -1.3], ["Si", -8.02, 8.01, 1.29], ["Si", -6.63, 9.67, -5.23], ["Si", -6.44, 9.58, -2.64], ["Mo", 6.42, 9.67, 7.94], ["Mo", -3.22, 3.27, -0.05], ["Mo", -1.58, 4.88, -4.02], ["Mo", -0.16, 6.48, -8.28], ["Mo", 0.04, 3.25, -0.03], ["Mo", -9.56, 9.65, 0.01], ["Mo", -8.12, 4.83, 3.89], ["Mo", -6.45, 6.45, -0.06], ["Mo", -4.88, 8.01, -4.09], ["Mo", -3.28, 9.72, -8.44], ["Mo", -3.47, 12.81, -7.92], ["Mo", -3.18, 6.39, 0.01], ["Mo", -1.51, 7.99, -4.07], ["Mo", -0.09, 9.69, -8.07], ["Mo", 0.22, 12.9, -7.91], ["Mo", 0.05, 6.47, -0.02], ["Mo", 1.68, 8.1, -3.92], ["Mo", 3.07, 9.67, -7.99], ["Mo", 1.64, 4.84, 3.97], ["Mo", -7.98, 11.27, 3.96], ["Mo", -8.24, 11.32, -4.03], ["Mo", -8.01, 8.06, 3.95], ["Mo", -6.38, 9.67, 0.01], ["Mo", -5.21, 11.28, -3.92], ["Mo", -4.81, 7.77, 4.21], ["Mo", -3.17, 9.75, 0.35], ["Mo", -1.35, 11.28, -3.89], ["Mo", -1.58, 7.99, 3.99], ["Mo", 0.03, 9.67, 0.0], ["Mo", 1.67, 11.3, -3.97], ["Mo", 1.66, 8.07, 3.99], ["Mo", 3.22, 9.7, 0.0], ["Mo", 4.8, 11.31, -3.97], ["Mo", -6.41, 12.7, 7.87], ["Mo", -6.41, 12.94, -0.01], ["Mo", -5.13, 14.55, -4.0], ["Mo", -4.84, 17.7, -3.99], ["Mo", -4.79, 11.48, 4.05], ["Mo", -3.22, 13.1, 0.11], ["Mo", -1.41, 14.53, -3.96], ["Mo", -1.64, 17.71, -3.98], ["Mo", -1.62, 11.03, 4.18], ["Mo", 0.02, 12.93, 0.01], ["Mo", 1.66, 14.53, -3.99], ["Mo", 0.03, 9.65, 7.94], ["Mo", 1.62, 11.3, 3.97], ["Mo", 3.2, 12.95, -0.02], ["Mo", 4.8, 14.48, -4.01], ["Mo", 3.24, 9.69, 7.88], ["Mo", 4.82, 11.51, 3.86], ["Mo", 6.44, 12.97, 0.0], ["Mo", -4.82, 14.61, 3.96], ["Mo", -3.23, 16.18, -0.04], ["Mo", -3.23, 12.91, 7.97], ["Mo", -1.62, 14.6, 4.01], ["Mo", 0.02, 16.17, -0.04], ["Mo", -0.04, 12.91, 7.9], ["Mo", 1.59, 14.52, 3.96], ["Mo", 3.19, 16.17, -0.04], ["Mo", -3.18, 19.33, -0.03], ["Mo", -3.23, 16.14, 7.96], ["Mo", -1.63, 17.73, 3.99], ["Mo", 0.0, 19.34, -0.09]]}, "notes_on_the_results": {"doubts": ["In r²SCAN, PBEsol and LDA a higher range of η moves the value by over 20%.", "In r²SCAN, PBEsol and LDA the cells have so few levels near the Fermi level that the extrapolation is doubtful.", "Above about 300 µΩ·cm, localisation and the functionals' too small gaps matter, so the true value may be far higher.", "The perfect crystal has few or slow carriers, which so few k-points sample poorly, so with few or weak defects the value may be off severalfold."]}, "run_times": ["relaxations with the learned potential PET-MAD, and not DFT, 5 runs (55 to 200 atoms): 60 to 385 s each on 4 vCPUs (AMD EPYC, Intel Xeon).", "PBEsol relaxation, in VASP, 8 runs (189 to 200 atoms): 452 to 3,506 s each on 32 vCPUs (AMD EPYC, Intel Xeon).", "r²SCAN single point with optical matrix elements, in VASP, 6 runs (189 to 200 atoms): 786 to 2,687 s each on 32 vCPUs (AMD EPYC, Intel Xeon).", "PBEsol single point with optical matrix elements, in VASP, 6 runs (189 to 200 atoms): 514 to 2,758 s each on 32 vCPUs (AMD EPYC, Intel Xeon).", "LDA single point with optical matrix elements, in VASP, 6 runs (189 to 200 atoms): 697 to 1,302 s each on 32 vCPUs (AMD EPYC, Intel Xeon)."]}